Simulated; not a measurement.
{"formula": "ZrPtCu", "space_group": "I4mm", "property": "plasma frequency and Fermi velocity", "method": {"name": "r²SCAN", "program": "The DFT code and BoltzTraP2 26.3.1", "known_error": "In our tests on 28 metals, its plasma frequencies missed the measured ones by 13% in the median and were mostly too high, most of all in the magnets Fe and FeSn, at 1.7 and 2.6 times the measured."}, "notes": ["BoltzTraP2 interpolated the bands from 338 irreducible k-points. The sums over the Fermi surface are at 300 K, without spin–orbit coupling. The plasma frequency is Drude's, unscreened. All electrons are taken to have one mean free path λ, which isn't calculated. Correlations that make electrons heavier are left out."], "structure": {"cell": {"a": 3.445, "c": 8.33}, "sites": [["Zr", "2a", 0, 0, 0], ["Pt", "2a", 0, 0, 0.3392], ["Cu", "2a", 0, 0, 0.6724]], "relaxed_in": "r²SCAN", "starting_structure": "a calculated one from the Alexandria database"}, "values": {"plasma_frequency_eV": 4.34, "rms_fermi_velocity_1e5_m_per_s": 5.61, "resistivity_times_mean_free_path_1e-16_ohm_m2": 15.3, "lowest_plasma_frequency_eV": 4.12, "highest_plasma_frequency_eV": 4.45, "resistivity_times_mean_free_path_along_best_axis_1e-16_ohm_m2": 14.7, "resistivity_times_mean_free_path_along_worst_axis_1e-16_ohm_m2": 16.6}, "ground_state": {"method": "r²SCAN", "program": "dft", "energy_above_hull_meV_per_atom": 73, "magnetic_order": "none"}, "notes_on_the_results": {"notes": ["The plasma frequency is 4.45 eV in the ab plane and 4.12 along c, with a root mean square of 4.34. On their own k-mesh, these sums have 0.38 states per eV and atom at the Fermi level.", "The resistivity times λ is 14.7 × 10⁻¹⁶ Ω m² in the ab plane and 16.6 along c, with a harmonic mean of 15.3."]}, "run_times": {"this_property": ["r²SCAN single point with band energies, 3 runs (3 atoms, 864 k-points): from 9 s (bands at 153 k-points) to 15 s (bands at 320 k-points) on 4 vCPUs (AMD EPYC), summing to 37 s.", "BoltzTraP2, band interpolation and Boltzmann transport, 2 runs (3 atoms, 1 band): 6 s (338 irreducible k-points) and 7 s (153 irreducible k-points) on 4 vCPUs (AMD EPYC).", "Together these used 3.3 vCPU-minutes."]}}